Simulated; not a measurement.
{"material": "amorphous Si₃₇B₂₇Al₂₄Zn₁₂ oxide", "family": "silicate glasses and oxynitrides", "design": {"base": "Si", "second": "B", "second_percent": 27, "third": "Zn", "third_percent": 12, "fourth": "Al", "fourth_percent": 24, "nitrogen": 0}, "nominal_atomic_percent": {"Al": 9.14, "B": 10.29, "O": 61.9, "Si": 14.1, "Zn": 4.57}, "method": "The learned potential PET-MAD-S 1.6 cooled 6 melts of about 100 atoms (starting temperature 4100 to 4400 K) at 110 to 120 K/ps, with its pressure corrected to DFT's, to 45% of their starting temperature, and then to 300 K in a few ps. r²SCAN+rVV10 then relaxed each glass's atoms and volume at 0 K. Springs kept the hot anions from pairing. So fast a quench leaves more disorder than a real glass has, and the composition may really crystallise or unmix. VASP then calculated the cells in r²SCAN+rVV10 at one k-point, without spin. A cell counts as relaxed if no force is over 0.15 eV/Å. A learned potential proposes how the ions follow a strain or a field, and directions in which it slides are pinned. That can leave one cell's modulus a fifth too high. The moduli are Voigt's averages, an upper bound. Neighbours are counted within 1.32 times the cation's usual distance to its three nearest anions, and their means are over the cations. The mean bond length averages each kind of bond's median. The formation energy is from the elements' crystals and molecules, whose runs had their own cutoff and k-meshes, with no correction. The electrons' responses are plain r²SCAN's. The spectrum is of independent electrons on a finer mesh, with the empty bands raised by HSE06's shift. Tauc's line is fitted where α is 30,000 to 200,000 per cm, and no gap is given where it ends well below the cells' lowest transitions. The index is at 633 nm, from ε∞ in a finite field, with that spectrum's dispersion.", "check_against_measurements": {"summary": "Against measurements on dense films and bulk glasses of oxides and oxynitrides, this method's mean error, and its root-mean-square error in a change, were: density 1% low and 5% (45 cases); Young's modulus 18% low and 21% (29 cases); index 1% high and 3% (34 cases); dielectric constant κ 3% low and 37% (76 cases); Tauc gap 13% low and 23% (31 cases, and 1 with no value). Over amorphous materials of all sorts, they were 1% high and 2% for 50 bond lengths, and 1% high and 13% for 53 coordination numbers. No formation energy or thermal conductivity was compared.", "properties": {"density": {"bar": "met", "least_change_taken_as_resolved": "12%"}, "Young's modulus": {"bar": "missed, with an error in a change of 21% (23% among films), against a bar of 11% and 64% for predicting no change", "least_change_taken_as_resolved": "26%"}, "refractive index": {"bar": "missed, with an error in a change of 4.1% among films, against a bar of 3.5% and 19% for predicting no change", "least_change_taken_as_resolved": "7%"}, "dielectric constant κ": {"bar": "missed, with an error in a change of 37% (45% among films), against a bar of 15% and 90% for predicting no change", "least_change_taken_as_resolved": "57%"}, "Tauc gap": {"bar": "missed, with an error in a change of 23%, against a bar of 9% and 39% for predicting no change", "least_change_taken_as_resolved": "26%"}, "mean bond length": {"bar": "missed, with an error in a change of 2.7% among films, against a bar of 2% and 22% for predicting no change", "least_change_taken_as_resolved": "4%"}, "mean coordination number": {"bar": "missed, with an error in a change of 13% (15% among films), against a bar of 10% and 69% for predicting no change", "least_change_taken_as_resolved": "17%"}}}, "density_g_per_cm3": {"mean": 2.628, "standard_error": 0.05, "cells": 6}, "youngs_modulus_gpa": {"mean": 65.298, "standard_error": 4.106, "cells": 6}, "refractive_index": {"mean": 1.545, "standard_error": 0.013, "cells": 4}, "static_dielectric_constant": {"mean": 5.463, "standard_error": 0.199, "cells": 4}, "tauc_gap_ev": {"mean": 5.656, "standard_error": 0.134, "cells": 4}, "mean_coordination": {"mean": 3.855, "standard_error": 0.015, "cells": 6}, "mean_bond_length_angstrom": {"mean": 1.662, "standard_error": 0.003, "cells": 6}, "formation_energy_ev_per_atom": {"mean": -2.762, "standard_error": 0.009, "cells": 6}, "reuss_lower_bound_on_youngs_modulus_gpa": 52.985, "neighbours": {"Al": {"O": {"number": 4.273, "median_distance_angstrom": 1.769}}, "B": {"O": {"number": 3.049, "median_distance_angstrom": 1.374}}, "O": {"Al": {"number": 0.635, "median_distance_angstrom": 1.769}, "B": {"number": 0.503, "median_distance_angstrom": 1.374}, "Si": {"number": 0.911, "median_distance_angstrom": 1.622}, "Zn": {"number": 0.327, "median_distance_angstrom": 2.009}}, "Si": {"O": {"number": 4.012, "median_distance_angstrom": 1.622}}, "Zn": {"O": {"number": 4.321, "median_distance_angstrom": 2.009}}}, "spectrum": {"note": "Near and below the gap it includes the defect states that so fast a quench leaves.", "photon_energy_ev": [4.7, 5.2, 5.7, 6.2, 6.7, 7.2, 7.7, 8.2, 8.7], "epsilon_2": [0.0, 0.004, 0.016, 0.052, 0.122, 0.225, 0.334, 0.458, 0.608]}, "notes_on_the_results": {"remarks": ["HSE06's highest filled and lowest empty levels at Γ, which may be a defect's, lie 5.20, 5.13, 5.07, 5.73 eV apart in the cells. It puts the six levels on each side of the gap 1.28 eV further apart, on average, than r²SCAN does.", "Tauc's line is fitted to the cells' mean r²SCAN spectrum of independent electrons, raised by that much, where α is 30,000 to 200,000 cm⁻¹. α first reaches 10,000 cm⁻¹ at 6.30 eV and 100,000 cm⁻¹ at 8.10 eV.", "The cells' own indices are 1.543, 1.555, 1.571, 1.510, and those cells' mean density is 2.588 g/cm³."]}, "run_times": ["melt and quench on the learned potential PET-MAD-S 1.6 (with VASP's single points, to correct its pressure), 6 runs (97 to 102 atoms): 2,812 to 7,264 s each on 4 vCPUs (AMD EPYC, Intel Xeon).", "r²SCAN+rVV10 relaxation in VASP, 6 runs (97 to 102 atoms): 422 to 1,512 s each on 16 vCPUs (AMD EPYC, Intel Xeon).", "r²SCAN response to a field in VASP, 4 runs (97 to 102 atoms): 1,386 to 2,383 s each on 16 vCPUs (AMD EPYC).", "r²SCAN response to a field in VASP (again, by damped steps, as the Born charges had missed their sum rule) (102 atoms): 2,313 s on 16 vCPUs (AMD EPYC).", "r²SCAN+rVV10 force constants in VASP, 4 runs (97 to 102 atoms): 882 to 1,664 s each on 16 vCPUs (AMD EPYC, Intel Xeon).", "r²SCAN+rVV10 elastic constants in VASP, 6 runs (97 to 102 atoms): 1,958 to 2,982 s each on 16 vCPUs (AMD EPYC).", "HSE06 levels in VASP, 4 runs (97 to 102 atoms): 141 to 185 s each on 16 vCPUs (AMD EPYC, Intel Xeon).", "r²SCAN optical spectrum in VASP, 4 runs (97 to 102 atoms): 321 to 1,005 s each on 16 vCPUs (AMD EPYC, Intel Xeon)."]}